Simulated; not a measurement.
{"formula": "Ba5Rh3", "space_group": "P6_3/mcm", "property": "relaxed structure and formation energy", "method": {"name": "r²SCAN", "program": "dft", "known_error": "On alloys and other crystals with few anions or none in our tests, it missed measured formation enthalpies by 0.05 eV per atom and volumes by 1.5% on average. Its competing phases and elements may have used any of our builds. Put on one zero, their energies agreed within 0.13 meV per atom in nine of ten, but about one magnetic run in fifty ended in another state."}, "notes": ["A learned potential took the relaxation's first steps, and DFT finished it. No distortion of lower symmetry was looked for, except any that an order of spins or orbitals brings, so the crystal may be unstable against one.", "The hull is built from a list of measured and predicted phases of these elements, in the same method. Most of those were relaxed by a learned potential and then loosely by DFT, which in a few left the potential's cell as it was.", "In our tests the cohesive energies of 22 transition metals missed by 0.4 eV per atom on average, and a compound carries its elements' errors in proportion.", "The states at the Fermi level are averaged over about 0.1 eV.", "A label such as Ba1 counts that element's sites, in the structure's order.", "The formation energy is relative to bcc Ba and fcc Rh.", "Our list of phases has no other structure of this formula, so none was compared."], "structure": {"cell": {"a": 8.957, "c": 7.394}, "sites": [["Ba", "4d", "1/3", "2/3", 0], ["Ba", "6g", 0.2668, 0, 0.25], ["Rh", "6g", 0.6234, 0, 0.25]], "relaxed_in": "r²SCAN", "before_relaxation": {"source": "a calculated one from the Alexandria database", "space_group": "P6_3/mcm", "cell": {"a": 9.171, "c": 7.356}, "sites": [["Ba", "4d", "1/3", "2/3", 0], ["Ba", "6g", 0.2659, 0, 0.25], ["Rh", "6g", 0.6142, 0, 0.25]]}}, "values": {"formation_energy_eV_per_atom": -0.162, "energy_above_hull_meV_per_atom": 61, "cohesive_energy_eV_per_atom": 3.48, "band_gap_eV": 0.0, "states_at_fermi_level_per_eV_per_atom": 0.56, "unenhanced_sommerfeld_coefficient_mJ_per_K2_per_mol_of_atoms": 1.32, "density_g_per_cm3": 6.43, "volume_Å3_per_atom": 32.11, "magnetic_order": "none", "dimensions_of_bonding": 3, "is_polar": false, "nearest_neighbours_Å": {"Ba–Rh": 3.0}, "neighbours": {"Ba1": "6 Rh at 3.37 Å and 8 Ba (2 at 3.70 and 6 at 3.80 Å)", "Ba2": "5 Rh (2 at 3.00, 1 at 3.19 and 2 at 3.83 Å) and 4 Ba at 3.80 Å", "Rh": "9 Ba (7 at 3.00 to 3.37 and 2 at 3.83 Å)"}, "lowest_mixture_of_other_formulas": [{"formula": "BaRh", "space_group": "R-3m", "share_of_atoms": 0.5, "formation_energy_eV_per_atom": -0.223, "structure_is_from": "Alexandria"}, {"formula": "Ba3Rh", "space_group": "C2/m", "share_of_atoms": 0.5, "formation_energy_eV_per_atom": -0.224, "structure_is_by_analogy": true}], "energy_above_that_mixture_meV_per_atom": 61}, "notes_on_the_results": {"notes": ["No lower state came from starting with parallel or opposed spins."]}, "run_times": {"relaxation_and_ground_state": ["The learned potential PET-MAD, first guess at the structure, which DFT may not use (16 atoms): 8 s on 4 vCPUs (AMD EPYC).", "r²SCAN single point, 6 runs (16 atoms): from 13 s (80 k-points, light settings) to 29 s (80 k-points, spin-polarised, light settings) on 4 vCPUs (Intel Xeon), summing to 2.5 min.", "r²SCAN single point, 6 runs (16 atoms): from 12 s (80 k-points, spin-polarised, light settings) to 36 s (252 k-points) on 16 vCPUs, summing to 1.9 min.", "r²SCAN relaxation (16 atoms, 5×5×5 k-mesh, 5 steps): 19 s on 16 vCPUs (Intel Xeon).", "r²SCAN single point with band energies (16 atoms, 150 k-points, bands at 68 k-points): 23 s on 16 vCPUs (Intel Xeon).", "Together these used 53 vCPU-minutes."]}}